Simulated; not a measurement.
{"material": "amorphous La₂Si₂O₇", "defect": "C in place of Si", "method": "These results are calculated by density functional theory, in the hybrid HSE06 unless a key names another functional. The film is modelled by 6 periodic cells, with no surface, which were chosen from 8 for a low energy, a wide gap and few dangling bonds. First the learned potential PET-MAD-S 1.6 quenched them from the melt at about 70 K/ps, with springs to keep hot anions from pairing. r²SCAN then aged each by keeping whichever of over 100 local disturbances lowered it, and r²SCAN+rVV10 relaxed it to zero stress. Plain r²SCAN then relaxed its atoms once more. Each site is a random Si atom of a cell. The film only relaxes about the defect, and isn't melted or annealed with it, so an impurity that was there during growth may be bonded otherwise. Our plane-wave PAW DFT code relaxed each charge at fixed volume and spin, first in r²SCAN (500 eV) from distorted starts and from the neighbouring charges' structures, and then in HSE06 (450 eV) from the best of those, at Γ. Spin–orbit coupling and zero-point motion are left out. Charged cells have Kumagai and Oba's correction, and vertical levels that of Gake et al., both in our own code, with the film's dielectric constants from perturbation theory in r²SCAN, at Γ in one to three of its cells.", "known_error": "In our tests, mostly on vacancies, H and main-group guests in oxides and nitrides, a site's thermodynamic level in HSE06 moved by 0.05 eV in VASP at the same structures (root mean square), by 0.2 in a cell four times as large, and by 0.2 with 60% more starts, which moved a mean of six sites by 0.1. Most hardly moved, and a few by 1 eV or more. Those starts moved HSE06's vertical levels by 0.4 eV, and formation energies in both HSE06 and r²SCAN by 0.2, apart from two sites in Si₃N₄. Where we compared them, HSE06's gaps of such cells lay from about 1.5 eV under measured ones (SiO₂ and AlN) to about 1 over (Nb₂O₅), so whether a level near an edge is in a real film's gap isn't settled.", "check_against_measurements": "In HSE06, eleven vertical levels in amorphous oxides were 0.9 eV from measured absorption, photoemission and detrapping energies (root mean square), which misses our bar of 0.6, though an absorption also has the attraction that these leave out. The error in a change was 1.2 eV, against 2.1 for predicting none. HSE06's thermodynamic levels in two silicate glasses failed against redox potentials in melts: under 80% of pairs were in order, and changes were worse than predicting none. A melt compensates each charge and these cells don't, and the errors follow the defect's charge, by about 1 eV for each unit.", "definitions": "A level is the Fermi level at which two relaxed charges are equal in energy, whatever barrier lies between them. A vertical level keeps the atoms of its first charge, and has no attraction between electron and hole. Each method's edges are its own highest filled and lowest empty levels of the same cell with nothing added. They can be tail states, and they and the film's own traps can lie on the miscoordinated atoms that a fast quench leaves. U is the level at which a charge gains an electron less that at which it loses one. It is given only at sites where every carrier is on or beside the defect, and the spin on the C changes in both steps with no bond between anions made or broken, so its mean needn't be the difference of the mean levels. A carrier counts as spread if under about half of it lies in a sphere of 15 atoms' volume. So small a cell can't hold a shallow, hydrogen-like state. A state with no unpaired electron is spin-restricted. Each method has its own state of each charge, which is the lowest that it found, except that one with a spread carrier has to be 0.7 eV lower to count, and one with a carrier trapped elsewhere 0.5 eV. Charges that weren't tried can be lower, as the film itself can trap further carriers. A bond is any contact within 0.45 Å of the covalent radii's sum that no third atom bridges at over 80°. Formation energies have the Fermi level at the method's own valence edge, and exchange atoms with graphite and Si. They leave out what the glass itself gained, where undoing the defect shows a gain. If the C held all the change, its formal valence would be the charge plus 4. An atom's spin or share is that in its Voronoi cell.", "charges_tried": ["+1", "0", "−1", "−2"], "site": "3 of 6", "place_angstrom": [3.86, 2.16, 6.22], "bonds_of_the_Si_that_was_there_in_r2scan": "O at 1.60, O at 1.60, O at 1.62, O at 1.64 Å", "the_host_cells_atoms_by_number_of_bonds_in_r2scan": {"La": {"6": 5, "7": 5, "8": 8, "9": 2}, "O": {"2": 6, "3": 41, "4": 23}, "Si": {"4": 20}}, "structure_before_relaxing_made_from_the_r2scan_host": {"lattice_angstrom": [[11.81, 0.289, 0.08], [0.31, 12.136, 0.123], [0.08, 0.119, 11.095]], "positions_angstrom": {"La1": [2.9, 0.61, 9.01], "La2": [9.07, 11.28, 7.89], "La3": [2.31, 6.81, 6.13], "La4": [4.66, 9.2, 4.37], "La5": [11.25, 7.56, 8.66], "La6": [0.6, 5.82, 1.47], "La7": [6.81, 10.69, 10.8], "La8": [9.57, 10.45, 2.65], "La9": [7.9, 5.48, 3.85], "La10": [0.97, 10.53, 6.26], "La11": [8.56, 6.99, 11.6], "La12": [9.14, 1.71, 4.58], "La13": [5.06, 5.18, 8.79], "La14": [9.19, 1.2, 11.03], "La15": [0.87, 11.96, 1.95], "La16": [0.75, 3.51, 7.18], "La17": [2.43, 9.13, 9.3], "La18": [5.68, 0.38, 2.59], "La19": [8.43, 3.97, 7.58], "La20": [3.41, 3.12, 1.04], "O21": [3.61, 7.03, 4.22], "O22": [7.1, 0.71, 9.63], "O23": [8.94, 7.86, 9.38], "O24": [3.94, 8.6, 0.26], "O25": [1.64, 11.87, 4.22], "O26": [6.65, 7.6, 4.76], "O27": [5.0, 1.09, 6.69], "O28": [6.82, 0.6, 4.6], "O29": [8.92, 9.14, 4.76], "O30": [3.34, 6.92, 8.65], "O31": [2.51, 10.79, 0.04], "O32": [4.67, 9.29, 6.69], "O33": [6.91, 8.97, 8.21], "O34": [2.03, 9.01, 4.79], "O35": [6.86, 9.89, 3.4], "O36": [3.17, 5.23, 2.19], "O37": [11.98, 10.16, 3.12], "O38": [2.94, 4.69, 10.07], "O39": [4.77, 1.83, 10.42], "O40": [10.56, 5.8, 10.9], "O41": [9.24, 3.58, 9.91], "O42": [4.37, 11.6, 4.32], "O43": [10.91, 11.25, 0.69], "O44": [5.34, 5.19, 3.84], "O45": [10.7, 5.78, 3.21], "O46": [1.29, 7.5, 2.7], "O47": [10.44, 9.49, 6.88], "O48": [10.03, 0.85, 8.82], "O49": [5.5, 2.84, 2.14], "O50": [9.65, 4.89, 5.37], "O51": [5.05, 7.22, 2.17], "O52": [1.03, 3.55, 1.19], "O53": [6.73, 11.1, 6.85], "O54": [10.39, 2.67, 6.82], "O55": [5.1, 10.7, 8.98], "O56": [7.32, 4.92, 1.54], "O57": [7.09, 2.51, 0.25], "O58": [8.72, 7.52, 6.82], "O59": [2.34, 10.97, 8.01], "O60": [1.3, 5.56, 8.09], "O61": [6.45, 3.23, 8.85], "O62": [10.83, 12.27, 6.54], "O63": [1.3, 6.91, 10.31], "O64": [0.58, 4.98, 5.29], "O65": [9.18, 10.7, 10.1], "O66": [11.88, 3.7, 9.9], "O67": [11.14, 1.9, 0.81], "O68": [4.91, 10.83, 1.3], "O69": [2.7, 1.45, 5.34], "O70": [0.65, 1.19, 7.76], "O71": [4.4, 5.44, 6.44], "O72": [7.17, 6.17, 8.38], "O73": [11.66, 9.65, 9.78], "O74": [9.96, 8.83, 0.77], "O75": [7.87, 11.76, 1.43], "O76": [10.86, 7.32, 5.41], "O77": [6.65, 8.42, 11.42], "O78": [1.23, 8.38, 7.42], "O79": [2.95, 1.18, 2.58], "O80": [3.14, 2.72, 7.54], "O81": [4.57, 3.16, 5.2], "O82": [2.78, 9.71, 2.43], "O83": [7.78, 1.22, 6.79], "O84": [5.24, 6.3, 10.8], "O85": [10.06, 0.36, 3.17], "O86": [8.05, 2.83, 2.81], "O87": [6.83, 4.41, 5.77], "O88": [8.32, 7.65, 2.77], "O89": [1.84, 1.67, 10.84], "O90": [10.46, 5.19, 8.32], "Si91": [5.71, 10.0, 7.66], "Si92": [2.77, 0.45, 4.03], "Si93": [7.58, 8.55, 3.9], "Si94": [6.98, 3.34, 1.68], "Si95": [10.54, 10.11, 10.84], "Si96": [2.23, 5.96, 9.38], "Si97": [3.55, 10.04, 1.01], "Si98": [6.31, 2.08, 9.98], "Si99": [10.89, 1.29, 7.54], "Si100": [7.85, 7.6, 8.21], "Si101": [5.18, 7.51, 0.56], "Si102": [0.5, 2.51, 0.08], "Si103": [10.47, 4.58, 9.84], "Si104": [1.49, 8.96, 3.25], "Si105": [4.2, 6.11, 3.05], "Si106": [10.94, 5.74, 4.8], "Si107": [9.76, 8.39, 5.94], "Si108": [5.27, 4.61, 5.38], "Si109": [6.45, 0.54, 6.17], "C110": [3.86, 2.16, 6.22]}}, "gap_in_hse06_ev": 5.94, "gap_in_r2scan_ev": 4.68, "levels": [{"charges": "+1/0", "above_valence_edge_in_hse06_ev": 0.59, "below_conduction_edge_in_hse06_ev": 5.35, "above_valence_edge_in_r2scan_ev": 0.34, "notes_on_hse06": ["Here the spin changes on the atoms beside the C, and hardly on the C itself."]}, {"charges": "0/−1", "above_valence_edge_in_hse06_ev": 4.74, "below_conduction_edge_in_hse06_ev": 1.2, "above_valence_edge_in_r2scan_ev": 3.85}, {"charges": "−1/−2", "above_valence_edge_in_hse06_ev": 2.41, "below_conduction_edge_in_hse06_ev": 3.53, "above_valence_edge_in_r2scan_ev": 1.76}, {"charges": "0/−2", "above_valence_edge_in_hse06_ev": 3.58, "below_conduction_edge_in_hse06_ev": 2.36, "above_valence_edge_in_r2scan_ev": 2.81}], "vertical_levels": [{"from_charge": "+1", "to_charge": "0", "above_valence_edge_in_hse06_ev": 2.95, "below_conduction_edge_in_hse06_ev": 2.99}, {"from_charge": "−1", "to_charge": "0", "above_valence_edge_in_hse06_ev": 2.01, "below_conduction_edge_in_hse06_ev": 3.93}, {"from_charge": "−1", "to_charge": "−2", "above_valence_edge_in_hse06_ev": 6.35, "below_conduction_edge_in_hse06_ev": -0.41, "notes_on_hse06": ["Here it lies within the conduction band."]}, {"from_charge": "−2", "to_charge": "−1", "above_valence_edge_in_hse06_ev": 0.61, "below_conduction_edge_in_hse06_ev": 5.33}], "u_by_charge_in_hse06_ev": {"−1": -2.33}, "states_in_hse06": [{"charge": "+1", "unpaired_electrons": 1, "carriers": "on or beside the defect", "lowest_of_the_charges_tried_at_fermi_levels": "below 0.59 eV", "formation_energy_in_r2scan_ev": 4.85, "correction_included_in_hse06_ev": 0.08, "bonds_of_the_added_C": "O at 1.24, O at 1.29, O at 1.30 Å", "atoms_with_most_spin": [{"atom": "O69", "spin": 0.67, "from_the_added_atom_angstrom": 2.7, "bonds": "Si at 1.65, La at 2.63 Å"}, {"atom": "O25", "spin": 0.31, "from_the_added_atom_angstrom": 4.4, "bonds": "Si at 1.63, La at 2.53, La at 2.62 Å"}], "other_minima": [{"uncorrected_energy_over_this_in_hse06_ev": -0.47, "unpaired_electrons": 1, "carriers": "some trapped elsewhere in the film"}], "unpaired_electrons_tried_in_either_method": [1], "starts": {"HSE06": 4, "r²SCAN": 14}, "largest_force_ev_per_angstrom": 0.013, "relaxed_positions_of_atoms_that_moved_over_0.15_angstrom": {"La1": [3.02, 0.38, 9.15], "La2": [9.24, 11.44, 7.86], "La3": [1.84, 6.82, 5.86], "La7": [6.98, 10.49, 10.83], "La8": [9.53, 10.63, 2.76], "La9": [7.44, 5.47, 3.98], "La11": [8.59, 6.92, 11.76], "La12": [9.32, 1.9, 4.53], "La13": [5.08, 5.29, 8.66], "La16": [1.27, 3.38, 6.75], "La17": [2.31, 8.92, 9.38], "La20": [3.42, 3.18, 0.84], "O23": [8.94, 7.9, 9.55], "O24": [3.89, 8.46, 0.32], "O25": [1.66, 12.06, 4.29], "O27": [5.18, 0.91, 6.6], "O28": [7.02, 0.43, 4.43], "O30": [3.26, 6.82, 8.49], "O32": [4.82, 9.51, 6.69], "O36": [2.95, 5.24, 2.24], "O38": [2.96, 4.45, 9.63], "O42": [4.37, 11.83, 4.32], "O44": [4.95, 4.92, 3.94], "O46": [1.19, 7.52, 2.88], "O47": [10.47, 9.63, 6.74], "O48": [10.21, 0.98, 8.76], "O50": [9.37, 4.92, 5.26], "O51": [5.01, 6.98, 2.21], "O52": [1.09, 3.6, 1.0], "O53": [6.97, 11.12, 6.83], "O54": [10.58, 2.83, 6.75], "O55": [5.32, 10.86, 9.0], "O58": [8.8, 7.64, 6.97], "O59": [2.34, 10.82, 8.17], "O60": [1.15, 5.47, 7.88], "O62": [10.95, 12.41, 6.49], "O63": [1.3, 6.64, 10.2], "O64": [0.35, 4.87, 5.16], "O65": [9.31, 10.76, 10.02], "O69": [2.36, 1.86, 4.91], "O70": [0.85, 1.22, 7.59], "O71": [3.5, 4.87, 6.27], "O73": [11.66, 9.39, 10.09], "O74": [9.66, 9.0, 0.93], "O77": [6.57, 8.19, 11.4], "O79": [2.92, 1.12, 2.34], "O80": [3.65, 2.27, 7.34], "O81": [4.78, 2.71, 5.43], "O83": [7.87, 1.35, 6.61], "O84": [4.97, 6.12, 10.82], "O85": [10.15, 0.53, 3.09], "O86": [7.91, 2.93, 2.97], "O87": [6.25, 4.68, 6.17], "O88": [8.15, 7.45, 2.89], "O90": [10.2, 5.31, 8.41], "Si91": [5.88, 10.12, 7.69], "Si92": [2.79, 0.64, 3.88], "Si96": [2.17, 5.77, 9.13], "Si99": [11.06, 1.45, 7.46], "Si100": [7.9, 7.67, 8.34], "Si101": [5.09, 7.3, 0.6], "Si102": [0.53, 2.53, -0.07], "Si105": [4.0, 6.05, 3.12], "Si106": [10.72, 5.71, 4.72], "Si108": [4.81, 4.42, 5.49], "Si109": [6.68, 0.47, 5.98], "C110": [4.5, 2.0, 6.48]}}, {"charge": "0", "unpaired_electrons": 0, "lowest_of_the_charges_tried_at_fermi_levels": "above 0.59 eV and below 3.58 eV", "formation_energy_in_r2scan_ev": 5.19, "bonds_of_the_added_C": "O at 1.24, O at 1.29, O at 1.31 Å", "other_minima": [{"uncorrected_energy_over_this_in_hse06_ev": 0.11, "unpaired_electrons": 0}, {"uncorrected_energy_over_this_in_hse06_ev": 0.49, "unpaired_electrons": 0}], "unpaired_electrons_tried_in_either_method": [0], "starts": {"HSE06": 4, "r²SCAN": 13}, "largest_force_ev_per_angstrom": 0.026, "relaxed_positions_of_atoms_that_moved_over_0.15_angstrom": {"La1": [3.24, 0.14, 9.47], "La2": [8.86, 11.66, 7.7], "La3": [1.72, 6.91, 5.82], "La7": [7.16, 10.28, 10.74], "La8": [9.45, 10.75, 2.7], "La9": [7.48, 5.47, 3.91], "La10": [0.99, 10.72, 6.43], "La12": [9.41, 2.05, 4.42], "La13": [5.17, 5.42, 8.54], "La14": [9.38, 1.21, 10.81], "La16": [1.41, 3.4, 7.02], "La17": [2.36, 8.95, 9.38], "La18": [5.62, 0.41, 2.16], "La20": [3.58, 3.49, 0.67], "O21": [3.59, 7.02, 4.44], "O22": [7.31, 0.87, 9.44], "O23": [8.68, 8.12, 9.44], "O24": [3.76, 8.31, 0.44], "O25": [1.81, 12.04, 4.33], "O27": [5.16, 0.66, 6.27], "O28": [7.03, 0.63, 4.2], "O29": [8.94, 9.03, 4.66], "O30": [3.3, 6.89, 8.39], "O31": [2.48, 10.62, 0.17], "O32": [4.78, 9.6, 6.66], "O33": [6.2, 7.98, 8.2], "O34": [1.98, 9.19, 4.89], "O35": [6.98, 9.81, 3.2], "O36": [2.94, 5.25, 2.36], "O38": [2.99, 4.46, 9.38], "O39": [5.02, 1.53, 10.69], "O42": [4.52, 11.58, 4.04], "O44": [5.04, 4.98, 4.0], "O46": [1.16, 7.51, 3.07], "O47": [10.28, 9.55, 6.87], "O48": [10.07, 1.13, 8.53], "O49": [5.48, 2.95, 1.95], "O50": [9.36, 4.91, 5.24], "O51": [4.99, 6.95, 2.28], "O52": [1.21, 3.69, 0.9], "O53": [7.02, 10.4, 8.1], "O54": [10.48, 2.9, 6.56], "O55": [4.81, 10.04, 9.31], "O56": [7.23, 4.99, 1.43], "O57": [7.29, 2.43, 0.32], "O58": [8.56, 7.56, 6.89], "O59": [2.24, 10.94, 8.28], "O60": [1.16, 5.59, 7.84], "O61": [6.26, 3.34, 9.09], "O62": [10.74, 12.46, 6.25], "O63": [1.41, 6.65, 10.21], "O64": [0.38, 4.82, 5.32], "O65": [9.43, 10.91, 9.85], "O66": [11.97, 3.76, 9.69], "O67": [11.4, 1.9, 0.57], "O68": [4.96, 10.63, 1.12], "O69": [3.23, 1.43, 5.35], "O70": [0.7, 1.18, 7.26], "O71": [3.67, 4.36, 6.29], "O72": [7.52, 5.9, 8.72], "O73": [11.62, 9.29, 10.22], "O74": [9.37, 9.17, 0.78], "O75": [7.89, 11.73, 1.22], "O76": [10.75, 7.24, 5.55], "O77": [6.45, 8.02, 11.35], "O78": [1.05, 8.44, 7.46], "O80": [3.59, 1.63, 7.48], "O81": [5.56, 2.75, 4.99], "O82": [2.85, 9.61, 2.54], "O83": [7.68, 1.77, 6.38], "O84": [4.76, 5.94, 10.94], "O85": [10.21, 0.62, 2.96], "O86": [7.98, 3.11, 2.9], "O87": [6.32, 4.83, 6.28], "O88": [8.25, 7.39, 2.77], "O89": [2.1, 1.84, 10.56], "O90": [10.31, 5.36, 8.35], "Si91": [5.63, 9.55, 8.0], "Si92": [2.97, 0.47, 3.91], "Si96": [2.22, 5.85, 9.06], "Si97": [3.57, 9.83, 1.07], "Si99": [10.91, 1.49, 7.2], "Si100": [7.75, 7.44, 8.31], "Si101": [4.98, 7.18, 0.65], "Si102": [0.7, 2.57, -0.16], "Si105": [4.02, 6.04, 3.24], "Si106": [10.77, 5.66, 4.82], "Si108": [5.05, 4.23, 5.48], "Si109": [6.41, 1.45, 5.42], "C110": [3.99, 1.24, 6.38]}}, {"charge": "−1", "unpaired_electrons": 1, "carriers": "on or beside the defect", "formation_energy_in_r2scan_ev": 9.04, "correction_included_in_hse06_ev": 0.16, "bonds_of_the_added_C": "O at 1.31, O at 1.38, O at 1.39 Å", "atoms_with_most_spin": [{"atom": "C110", "spin": 0.59}, {"atom": "O80", "spin": 0.14, "from_the_added_atom_angstrom": 1.3, "bonds": "C at 1.31, La at 2.42, La at 2.60 Å"}], "other_minima": [{"uncorrected_energy_over_this_in_hse06_ev": 0.46, "unpaired_electrons": 1}], "unpaired_electrons_tried_in_either_method": [1], "starts": {"HSE06": 2, "r²SCAN": 20}, "largest_force_ev_per_angstrom": 0.024, "relaxed_positions_of_atoms_that_moved_over_0.15_angstrom": {"La1": [2.86, 0.3, 9.15], "La2": [8.79, 11.76, 7.7], "La3": [2.01, 6.73, 6.0], "La7": [7.07, 10.49, 10.68], "La8": [9.52, 10.66, 2.67], "La9": [7.58, 5.51, 3.92], "La10": [0.85, 10.46, 6.35], "La12": [9.4, 2.02, 4.44], "La13": [5.21, 5.38, 8.63], "La14": [9.31, 1.26, 10.86], "La16": [1.48, 3.25, 6.68], "La17": [2.39, 8.9, 9.38], "La18": [5.69, 0.35, 2.37], "La19": [8.49, 3.91, 7.74], "La20": [3.47, 3.17, 0.9], "O22": [7.18, 0.78, 9.51], "O23": [8.71, 8.12, 9.41], "O24": [3.77, 8.45, 0.44], "O25": [1.77, 12.01, 4.4], "O27": [5.18, 0.76, 6.43], "O28": [7.02, 0.67, 4.36], "O30": [3.26, 6.75, 8.34], "O32": [4.72, 9.46, 6.64], "O33": [6.21, 7.99, 8.23], "O35": [6.94, 9.89, 3.27], "O38": [3.1, 4.48, 9.73], "O39": [4.87, 1.64, 10.6], "O41": [9.27, 3.67, 10.08], "O42": [4.48, 11.58, 4.14], "O44": [5.15, 5.04, 3.93], "O48": [9.85, 1.49, 8.49], "O50": [9.46, 4.87, 5.22], "O51": [5.03, 7.03, 2.22], "O53": [7.0, 10.4, 7.99], "O54": [10.81, 2.82, 6.38], "O55": [4.77, 10.08, 9.25], "O58": [8.56, 7.57, 6.87], "O59": [2.06, 10.78, 8.2], "O60": [1.28, 5.24, 7.87], "O61": [6.37, 3.3, 9.01], "O63": [1.35, 6.61, 10.13], "O64": [0.47, 4.92, 5.2], "O65": [9.47, 11.02, 9.8], "O68": [4.96, 10.74, 1.16], "O69": [3.2, 1.51, 5.37], "O71": [3.68, 4.56, 6.15], "O72": [7.55, 5.91, 8.71], "O73": [11.62, 9.35, 10.13], "O74": [9.4, 9.2, 0.71], "O75": [7.93, 11.78, 1.28], "O76": [10.73, 7.25, 5.53], "O77": [6.51, 8.33, 11.45], "O78": [1.07, 8.26, 7.45], "O80": [3.56, 1.95, 7.53], "O81": [5.57, 2.82, 5.02], "O83": [7.7, 1.87, 6.44], "O84": [5.03, 6.25, 10.77], "O85": [10.21, 0.51, 3.1], "O86": [8.05, 3.06, 2.86], "O87": [6.37, 4.9, 6.26], "O88": [8.24, 7.49, 2.76], "O90": [10.35, 5.3, 8.41], "Si91": [5.61, 9.55, 7.96], "Si92": [2.93, 0.48, 4.04], "Si96": [2.23, 5.69, 9.11], "Si99": [10.99, 1.51, 7.33], "Si100": [7.76, 7.45, 8.3], "Si101": [5.06, 7.4, 0.61], "Si108": [5.09, 4.33, 5.44], "Si109": [6.37, 1.53, 5.56], "C110": [3.86, 1.14, 6.54]}}, {"charge": "−2", "unpaired_electrons": 0, "carriers": "on or beside the defect", "lowest_of_the_charges_tried_at_fermi_levels": "above 3.58 eV", "formation_energy_in_r2scan_ev": 10.81, "correction_included_in_hse06_ev": 0.38, "bonds_of_the_added_C": "O at 1.34, O at 1.42, O at 1.46, Si at 1.93 Å", "other_minima": [{"uncorrected_energy_over_this_in_hse06_ev": 2.0, "unpaired_electrons": 0}], "unpaired_electrons_tried_in_either_method": [0, 2], "starts": {"HSE06": 2, "r²SCAN": 32}, "largest_force_ev_per_angstrom": 0.03, "relaxed_positions_of_atoms_that_moved_over_0.15_angstrom": {"La1": [2.87, 0.77, 8.81], "La2": [8.8, 11.51, 7.81], "La3": [1.7, 6.84, 5.75], "La4": [4.54, 9.19, 4.67], "La5": [11.24, 7.69, 8.83], "La6": [0.83, 5.95, 1.23], "La7": [7.05, 10.31, 11.07], "La8": [9.45, 10.94, 2.99], "La9": [7.0, 5.47, 4.33], "La11": [8.79, 6.85, 12.08], "La12": [9.6, 2.52, 3.94], "La13": [5.26, 5.28, 8.7], "La14": [9.11, 1.34, 11.05], "La16": [0.7, 3.67, 6.86], "La17": [2.92, 9.03, 9.07], "La18": [5.69, 0.22, 2.72], "La19": [8.46, 3.47, 7.73], "O21": [3.55, 6.93, 4.33], "O23": [8.83, 7.67, 9.49], "O24": [4.0, 8.29, 0.57], "O25": [1.66, 12.12, 4.33], "O26": [6.44, 7.77, 5.01], "O27": [5.32, 1.56, 5.23], "O28": [7.57, 0.66, 4.26], "O29": [8.8, 9.21, 4.86], "O30": [3.43, 6.75, 8.27], "O31": [2.67, 10.5, -0.09], "O32": [4.54, 9.18, 6.96], "O33": [6.43, 7.79, 8.23], "O36": [2.93, 5.25, 2.1], "O38": [2.95, 4.51, 9.57], "O39": [4.64, 1.77, 10.34], "O40": [10.73, 5.91, 10.73], "O41": [9.28, 3.69, 10.12], "O43": [10.75, 11.34, 0.84], "O44": [4.59, 4.59, 3.97], "O45": [10.68, 6.13, 2.68], "O46": [1.22, 7.49, 2.89], "O48": [9.83, 1.44, 8.59], "O49": [5.63, 2.61, 2.16], "O50": [9.34, 5.07, 4.66], "O51": [5.13, 6.69, 2.38], "O53": [7.07, 10.17, 7.3], "O54": [10.49, 2.66, 6.33], "O55": [5.33, 9.91, 9.33], "O56": [7.29, 4.79, 1.91], "O57": [6.85, 2.79, -0.02], "O60": [1.09, 5.69, 7.92], "O61": [6.28, 3.09, 8.66], "O62": [10.88, 12.16, 6.7], "O63": [1.6, 6.87, 10.13], "O64": [0.16, 4.98, 4.88], "O65": [9.26, 10.81, 10.01], "O68": [4.98, 10.66, 1.32], "O69": [3.05, 1.85, 4.98], "O70": [0.63, 1.36, 7.61], "O71": [2.78, 4.64, 6.0], "O72": [7.6, 5.58, 8.33], "O73": [11.44, 9.24, 10.47], "O74": [9.25, 9.19, 1.05], "O76": [10.71, 7.43, 5.15], "O77": [6.71, 8.01, 11.69], "O79": [3.0, 1.08, 2.45], "O80": [3.91, 1.88, 7.06], "O81": [7.54, 3.14, 5.08], "O83": [7.54, 1.3, 6.83], "O84": [5.11, 6.02, 10.92], "O85": [10.42, 0.62, 3.16], "O86": [8.35, 2.44, 1.99], "O87": [5.49, 4.85, 6.3], "O88": [8.09, 7.39, 3.14], "O90": [10.46, 4.98, 8.18], "Si91": [5.86, 9.33, 7.9], "Si93": [7.48, 8.55, 4.06], "Si94": [7.01, 3.23, 1.56], "Si95": [10.29, 10.15, 11.1], "Si96": [2.29, 5.87, 9.04], "Si97": [3.63, 9.85, 1.02], "Si98": [6.16, 2.04, 9.88], "Si99": [10.88, 1.41, 7.34], "Si100": [7.94, 7.14, 8.27], "Si101": [5.21, 7.15, 0.78], "Si105": [3.93, 5.89, 3.17], "Si106": [10.64, 5.96, 4.3], "Si108": [4.24, 4.15, 5.56], "Si109": [6.95, 1.65, 5.4], "C110": [4.15, 2.24, 5.79]}}]}